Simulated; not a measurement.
{"material": "HfO2 with Gd on 3.12% of the cation sites, Sc on 3.12% of the cation sites and compensating vacancies on 1.56% of the O sites, stress-free", "wanted": "its permittivity, stiffness and piezoelectric constants", "series": ["HfO2 with 1 X on cation sites, 1 Sc on cation sites and 1 anion vacancy, in a cell of 32 formula units, stress-free: the element X changes", "Fluorite oxides with 1 Gd on cation sites, 1 Sc on cation sites and 1 anion vacancy, in a cell of 32 formula units, stress-free: the host changes", "HfO2 with n Gd on cation sites, n Sc on cation sites and n anion vacancies, in a cell of 32 formula units, stress-free: the number n changes"], "method": "Plane-wave PAW DFT in our DFT code, at 0 K, in a neutral periodic cell of 32 formula units, Hf30GdScO63, with a smooth cutoff centred at 570 eV (510 in HSE06). Structures were searched with the learned potential PET-MAD, and relaxed on the forces of r²SCAN+rVV10. The cations are in one fixed quasi-random arrangement. Vacancies and guest anions are on the lowest sites that a search of each stress-free phase found. The search for the tetragonal phase leans against forms in which Hf and Zr lose their eighth bond, so such a form can lie lower. The cell's edges are relaxed and its angles held, but for the monoclinic one. The 4f shell of Gd is held in the core. Values in r²SCAN, PBEsol, LDA and HSE06 are each relaxed again in that functional, on its own lattice. Gaps are between the last filled and the first empty level on four k-points that include Γ, after a search for lower electronic states. Optical permittivities and Born charges are by perturbation theory, on k-points that our DFT code refines. The ions' harmonic response, the stiffness and the Berry phases are by finite differences on the k-point (¼, ¼, ¼), and in HSE06 on those four points.", "definitions": "Permittivities are relative and at fixed strain, stiffnesses are at fixed field, and piezoelectric constants are the proper ones. All are those of one domain, with no part from moving walls, hopping defects or a change of phase. Axes 1, 2 and 3 are x, y and z, which lie along or near each cell's a, b and c. In the polar phase a is the long axis, and c points along the polarisation as counted from the fluorite structure. The tetragonal phase has a cell like the fluorite's, and its fourfold axis is that of its largest shift, which is usually a. d33f is along c, with the plane across it clamped. A mean is a third of the trace. The effective polar frequency is that at which one vibration with all the Born charges' strength would give the ions' part of the permittivity. The shifts are means along axis 3, for a field or a strain along it, and linearity is tested only there. Coordinations are Hoppe's effective ones.", "known_errors": ["Mean errors of r²SCAN+rVV10 against measurements at room temperature, with marks that were set beforehand: monoclinic and polar fluorites' static permittivity, 17% on 4 values (mark 25%); bulk yttria-stabilised zirconia's static permittivity, 21% on 4 values (mark 20%) and 44% on 1 change with doping, which misses; doped tetragonal and cubic films' static permittivity, 41% on 6 values (mark 25%), which misses; yttria-stabilised zirconia's optical permittivity, 9% on 1 value (mark 10%).", "For HfO2 and its alloys alone, the sizes were off by these amounts: static permittivity −31 to +145% (8 values).", "For ZrO2 and its alloys alone, the sizes were off by these amounts: static permittivity −11 to +27% (6 values); optical permittivity +9% (1 value).", "Laboratories differ by up to about half on these permittivities. Stiffnesses, piezoelectric constants, strained films and uncompensated vacancies weren't checked against measurements.", "Against denser k-meshes, in one or two doped cells, the semilocal permittivities, stiffnesses and e33 moved by 0.2% at most, and the shears' e by under 2%, but the one k-point splits tetragonal HfO2's two equal principal values by up to 6%.", "In 16 polar cells VASP, along our DFT code's patterns of shifts, differed on average by 2.9% in the ions' part of ε33, 3.7% in e33 and 0.6% in C33.", "In 3 doped hafnias, the standard deviation between two or three quasi-random arrangements was 0 to 2% in the monoclinic phase's mean static permittivity, 1 to 5% in the polar one's, 18 to 39% in the tetragonal one's and 7 to 43% in e33.", "In 5 doped zirconias, the standard deviation between two or three quasi-random arrangements was 0 to 1% in the monoclinic phase's mean static permittivity, 1 to 10% in the polar one's, 2 to 7% in the tetragonal one's and 3 to 32% in e33."], "doubts": ["Some of these results are doubtful; see the notes after them."], "phases": {"polar orthorhombic (Pca2₁)": {"mean_static_permittivity": {"r²SCAN+rVV10": 20.9, "r²SCAN": 21.5, "PBEsol": 22.2, "LDA": 21.0, "HSE06": 20.7}, "static_permittivity_11_22_33": {"r²SCAN+rVV10": [18.6, 22.3, 21.7], "r²SCAN": [19.1, 23.1, 22.4], "PBEsol": [19.8, 24.1, 22.7], "LDA": [18.8, 22.9, 21.4], "HSE06": [18.3, 22.1, 21.8]}, "mean_optical_permittivity": {"r²SCAN+rVV10": 4.68, "r²SCAN": 4.66, "PBEsol": 5.08, "LDA": 5.11, "HSE06": 4.37}, "e33_C_per_m2": {"r²SCAN+rVV10": -1.29, "r²SCAN": -1.17, "PBEsol": -1.23, "LDA": -1.37, "HSE06": -1.18}, "e31_C_per_m2": {"r²SCAN+rVV10": -1.37, "r²SCAN": -1.63, "PBEsol": -1.35, "LDA": -1.08, "HSE06": -1.66}, "e32_C_per_m2": {"r²SCAN+rVV10": -1.3, "r²SCAN": -1.31, "PBEsol": -1.26, "LDA": -1.23, "HSE06": -1.26}, "e15_C_per_m2": {"r²SCAN+rVV10": -0.2, "r²SCAN": -0.26, "PBEsol": -0.19, "LDA": -0.12, "HSE06": -0.27}, "e24_C_per_m2": {"r²SCAN+rVV10": 0.63, "r²SCAN": 0.62, "PBEsol": 0.67, "LDA": 0.71, "HSE06": 0.54}, "d33_pm_per_V": {"r²SCAN+rVV10": -2.0, "r²SCAN": -1.5, "PBEsol": -1.9, "LDA": -2.5, "HSE06": -1.5}, "d31_pm_per_V": {"r²SCAN+rVV10": -2.2, "r²SCAN": -3.4, "PBEsol": -2.3, "LDA": -1.1, "HSE06": -3.6}, "d32_pm_per_V": {"r²SCAN+rVV10": -1.7, "r²SCAN": -1.6, "PBEsol": -1.7, "LDA": -1.7, "HSE06": -1.4}, "d15_pm_per_V": {"r²SCAN+rVV10": -2.2, "r²SCAN": -3.1, "PBEsol": -2.3, "LDA": -1.3, "HSE06": -3.3}, "d24_pm_per_V": {"r²SCAN+rVV10": 7.0, "r²SCAN": 7.0, "PBEsol": 8.0, "LDA": 8.0, "HSE06": 5.9}, "d33f_pm_per_V": {"r²SCAN+rVV10": -3.27, "r²SCAN": -2.94, "PBEsol": -3.25, "LDA": -3.48, "HSE06": -2.91}, "C11_C22_C33_GPa": {"r²SCAN+rVV10": [391, 400, 397], "r²SCAN": [369, 398, 399], "PBEsol": [373, 382, 381], "LDA": [409, 402, 395], "HSE06": [362, 404, 404]}, "C23_C13_C12_GPa": {"r²SCAN+rVV10": [133, 120, 155], "r²SCAN": [132, 111, 144], "PBEsol": [130, 118, 150], "LDA": [139, 135, 168], "HSE06": [132, 107, 141]}, "C44_C55_C66_GPa": {"r²SCAN+rVV10": [91, 89, 127], "r²SCAN": [90, 83, 122], "PBEsol": [84, 83, 120], "LDA": [89, 92, 129], "HSE06": [92, 82, 122]}, "Hill_bulk_and_shear_moduli_GPa": {"r²SCAN+rVV10": [223, 112], "r²SCAN": [215, 109], "PBEsol": [214, 105], "LDA": [232, 111], "HSE06": [214, 110]}, "gap_eV": {"r²SCAN+rVV10": 3.9, "r²SCAN": 4.0, "PBEsol": 3.54, "LDA": 3.48, "HSE06": 5.16}, "lattice_constants_A": {"r²SCAN+rVV10": [5.237, 5.031, 5.068], "r²SCAN": [5.253, 5.043, 5.084], "PBEsol": [5.233, 5.03, 5.066], "LDA": [5.186, 4.99, 5.021], "HSE06": [5.251, 5.048, 5.086]}, "what_explains_them_in_r²SCAN+rVV10": {"volume_per_cation_site_A3": 33.38, "density_g_per_cm3": 10.204, "by_element": {"Gd": {"coordination": 6.7, "bond_A": 2.287, "bader_charge_e": 2.21, "mean_born_charge_e": 4.03, "shift_against_O_pm_per_MV_per_cm": 0.85, "shift_against_O_pm_per_percent_of_strain": -1.6}, "Hf": {"coordination": 6.7, "bond_A": 2.129, "bader_charge_e": 2.73, "mean_born_charge_e": 5.17, "shift_against_O_pm_per_MV_per_cm": 0.69, "shift_against_O_pm_per_percent_of_strain": -0.95}, "Sc": {"coordination": 5.8, "bond_A": 2.116, "bader_charge_e": 2.1, "mean_born_charge_e": 3.81, "shift_against_O_pm_per_MV_per_cm": 0.89, "shift_against_O_pm_per_percent_of_strain": -1.42}, "O": {"coordination": 3.4, "bond_A": 2.13, "bader_charge_e": -1.37, "mean_born_charge_e": -2.59}}, "largest_shear_stress_that_the_held_shape_leaves_GPa": 0.9, "anions'_mean_polar_shift_A": 0.273, "vacancies'_and_guest_anions'_sites": [{"what": "anion vacancy", "bonded_sites": ["Hf", "Hf", "Sc"], "nearest_dopant_A": 2.0}], "effective_polar_frequency_per_cm": 308, "ions'_part_of_the_permittivity_33": {"linear": 17.1, "between fields of ±1 MV/cm": 17.1}, "with_the_ions_clamped": {"e33_C_per_m2": 0.59, "C33_GPa": 446}, "ions'_part_of_e33_C_per_m2": {"linear": -1.88, "between strains of ±0.5%": -1.88}}}, "tetragonal (P4₂/nmc)": {"mean_static_permittivity": {"r²SCAN+rVV10": 36.7, "r²SCAN": 34.0, "PBEsol": 35.8, "LDA": 36.2, "HSE06": 31.8}, "static_permittivity's_principal_values": {"r²SCAN+rVV10": [19.4, 41.1, 49.6], "r²SCAN": [19.1, 35.8, 47.1], "PBEsol": [20.8, 38.4, 48.4], "LDA": [20.7, 39.4, 48.6], "HSE06": [19.0, 33.0, 43.4]}, "mean_optical_permittivity": {"r²SCAN+rVV10": 4.7, "r²SCAN": 4.64, "PBEsol": 5.09, "LDA": 5.13, "HSE06": 4.36}, "Hill_bulk_and_shear_moduli_GPa": {"r²SCAN+rVV10": [176, 60]}, "gap_eV": {"r²SCAN+rVV10": 4.72, "r²SCAN": 4.78, "PBEsol": 4.22, "LDA": 4.24, "HSE06": 5.95}, "lattice_constants_A": {"r²SCAN+rVV10": [5.17, 5.086, 5.06], "r²SCAN": [5.213, 5.105, 5.076], "PBEsol": [5.164, 5.088, 5.058], "LDA": [5.103, 5.042, 5.015], "HSE06": [5.206, 5.106, 5.078]}, "share_of_Hf_and_Zr_with_eight_bonds_of_those_that_vacancies_allow": {"r²SCAN+rVV10": 0.57, "r²SCAN": 0.42, "PBEsol": 0.53, "LDA": 0.61, "HSE06": 0.42}, "what_explains_them_in_r²SCAN+rVV10": {"volume_per_cation_site_A3": 33.26, "density_g_per_cm3": 10.243, "by_element": {"Gd": {"coordination": 7.6, "bond_A": 2.347, "bader_charge_e": 2.22, "mean_born_charge_e": 4.01, "shift_against_O_pm_per_MV_per_cm": 0.97}, "Hf": {"coordination": 6.6, "bond_A": 2.134, "bader_charge_e": 2.73, "mean_born_charge_e": 5.21, "shift_against_O_pm_per_MV_per_cm": 1.93}, "Sc": {"coordination": 5.6, "bond_A": 2.116, "bader_charge_e": 2.11, "mean_born_charge_e": 3.84, "shift_against_O_pm_per_MV_per_cm": 2.77}, "O": {"coordination": 3.4, "bond_A": 2.138, "bader_charge_e": -1.37, "mean_born_charge_e": -2.61}}, "largest_shear_stress_that_the_held_shape_leaves_GPa": 0.4, "anions'_mean_tetragonal_shift_along_a_b_c_A": [0.26, 0.0, 0.02], "vacancies'_and_guest_anions'_sites": [{"what": "anion vacancy", "bonded_sites": ["Hf", "Hf", "Hf", "Sc"], "nearest_dopant_A": 2.1}], "effective_polar_frequency_per_cm": 219, "ions'_part_of_the_permittivity_33": {"linear": 44.8, "between fields of ±1 MV/cm": 47.1}}}, "monoclinic (P2₁/c)": {"mean_static_permittivity": {"r²SCAN+rVV10": 17.1, "r²SCAN": 17.5, "PBEsol": 18.1, "LDA": 17.3, "HSE06": 16.9}, "static_permittivity's_principal_values": {"r²SCAN+rVV10": [14.3, 17.9, 19.2], "r²SCAN": [14.7, 18.2, 19.6], "PBEsol": [15.1, 18.8, 20.4], "LDA": [14.4, 17.9, 19.6], "HSE06": [14.4, 17.4, 18.8]}, "mean_optical_permittivity": {"r²SCAN+rVV10": 4.54, "r²SCAN": 4.51, "PBEsol": 4.9, "LDA": 4.94, "HSE06": 4.22}, "Hill_bulk_and_shear_moduli_GPa": {"r²SCAN+rVV10": [187, 100]}, "gap_eV": {"r²SCAN+rVV10": 4.08, "r²SCAN": 4.13, "PBEsol": 3.67, "LDA": 3.61, "HSE06": 5.29}, "lattice_constants_A": {"r²SCAN+rVV10": [5.263, 5.108, 5.194], "r²SCAN": [5.296, 5.131, 5.194], "PBEsol": [5.273, 5.114, 5.187], "LDA": [5.221, 5.067, 5.148], "HSE06": [5.304, 5.144, 5.187]}, "what_explains_them_in_r²SCAN+rVV10": {"angles_deg": [90.0, 90.0, 99.2], "volume_per_cation_site_A3": 34.45, "density_g_per_cm3": 9.887, "by_element": {"Gd": {"coordination": 6.7, "bond_A": 2.275, "bader_charge_e": 2.2, "mean_born_charge_e": 3.97, "shift_against_O_pm_per_MV_per_cm": 0.47}, "Hf": {"coordination": 6.7, "bond_A": 2.125, "bader_charge_e": 2.72, "mean_born_charge_e": 5.11, "shift_against_O_pm_per_MV_per_cm": 0.5}, "Sc": {"coordination": 5.9, "bond_A": 2.11, "bader_charge_e": 2.09, "mean_born_charge_e": 3.77, "shift_against_O_pm_per_MV_per_cm": 0.45}, "O": {"coordination": 3.4, "bond_A": 2.128, "bader_charge_e": -1.36, "mean_born_charge_e": -2.56}}, "largest_shear_stress_that_the_held_shape_leaves_GPa": 0.9, "vacancies'_and_guest_anions'_sites": [{"what": "anion vacancy", "bonded_sites": ["Hf", "Hf", "Sc"], "nearest_dopant_A": 2.1}], "effective_polar_frequency_per_cm": 344, "ions'_part_of_the_permittivity_33": {"linear": 13.2, "between fields of ±1 MV/cm": 13.2}}}}, "changes": {"from": "HfO2, stress-free", "the polar phase's mean static permittivity": {"r²SCAN+rVV10": 0.0, "r²SCAN": -0.1, "PBEsol": -0.1, "LDA": -0.1, "HSE06": -0.1, "methods_agree_on_the_sign": "too close to tell"}, "the polar phase's e33, in C/m²": {"r²SCAN+rVV10": 0.11, "r²SCAN": 0.1, "PBEsol": 0.11, "LDA": 0.1, "HSE06": 0.12, "methods_agree_on_the_sign": "yes"}, "the polar phase's d33 with its plane clamped, in pm/V": {"r²SCAN+rVV10": 0.15, "r²SCAN": 0.16, "PBEsol": 0.17, "LDA": 0.16, "HSE06": 0.2, "methods_agree_on_the_sign": "yes"}, "the tetragonal phase's mean static permittivity": {"r²SCAN+rVV10": -42.9, "r²SCAN": -88.1, "PBEsol": -49.6, "LDA": -20.0, "HSE06": -49.5, "methods_agree_on_the_sign": "yes"}, "the monoclinic phase's mean static permittivity": {"r²SCAN+rVV10": -0.2, "r²SCAN": -0.1, "PBEsol": -0.1, "LDA": -0.2, "HSE06": -0.1, "methods_agree_on_the_sign": "too close to tell"}}, "r²SCAN+rVV10_structure_of_the_polar_phase": {"cell_A": [[10.474, 0.0, 0.0], [0.0, 10.062, 0.0], [0.0, 0.0, 10.137]], "fractional_positions": {"Gd": "0.9891 0.9969 0.9977", "Hf": "0.9830 0.9909 0.5020; 0.0138 0.7530 0.7499; 0.0172 0.7587 0.2503; 0.9818 0.4911 0.9984; 0.9824 0.4912 0.4992; 0.0183 0.2568 0.7499; 0.0173 0.2622 0.2519; 0.7650 0.9873 0.7463; 0.7672 0.9950 0.2552; 0.7397 0.7680 0.0175; 0.7351 0.7569 0.4996; 0.7662 0.4921 0.2505; 0.7335 0.2598 0.0016; 0.7328 0.2565 0.4980; 0.4830 0.9927 0.9966; 0.4826 0.9949 0.4973; 0.4985 0.7648 0.7405; 0.5146 0.7601 0.2493; 0.4872 0.4913 0.0020; 0.4866 0.4894 0.5031; 0.5186 0.2586 0.7518; 0.5152 0.2597 0.2497; 0.2603 0.9922 0.7493; 0.2664 0.9922 0.2486; 0.2334 0.7561 0.9989; 0.2308 0.7584 0.4979; 0.2685 0.4882 0.7506; 0.2680 0.4927 0.2522; 0.2336 0.2640 0.0049; 0.2339 0.2586 0.4993", "Sc": "0.7766 0.4694 0.7402", "O": "0.8564 0.8451 0.8716; 0.8813 0.8508 0.6250; 0.8681 0.8557 0.3782; 0.8767 0.8515 0.1343; 0.9206 0.5894 0.8208; 0.8178 0.5878 0.5666; 0.9343 0.5896 0.3188; 0.8137 0.5899 0.0677; 0.8736 0.3430 0.8760; 0.8849 0.3488 0.6223; 0.8653 0.3564 0.3751; 0.8829 0.3599 0.1265; 0.9305 0.0849 0.7956; 0.8101 0.0830 0.5617; 0.9346 0.0918 0.3209; 0.8084 0.0964 0.0796; 0.6147 0.8631 0.8739; 0.6278 0.8927 0.6247; 0.6152 0.8935 0.3759; 0.6316 0.9022 0.1266; 0.5744 0.6536 0.5847; 0.6840 0.6623 0.3192; 0.5718 0.6599 0.0695; 0.6213 0.3979 0.8745; 0.6333 0.3879 0.6236; 0.6168 0.3964 0.3747; 0.6326 0.3948 0.1265; 0.6795 0.1512 0.8258; 0.5652 0.1587 0.5711; 0.6797 0.1615 0.3208; 0.5605 0.1638 0.0672; 0.3618 0.8565 0.8716; 0.3774 0.8583 0.6199; 0.3651 0.8556 0.3724; 0.3871 0.8563 0.1212; 0.4443 0.5921 0.8230; 0.3219 0.5945 0.5751; 0.4353 0.5928 0.3250; 0.3208 0.5916 0.0723; 0.3703 0.3555 0.8756; 0.3849 0.3550 0.6258; 0.3683 0.3568 0.3766; 0.3822 0.3568 0.1268; 0.4339 0.0855 0.8152; 0.3147 0.0906 0.5693; 0.4338 0.0906 0.3193; 0.3164 0.0889 0.0673; 0.1205 0.8831 0.8665; 0.1306 0.8938 0.6221; 0.1157 0.8959 0.3747; 0.1413 0.8864 0.1291; 0.1825 0.6518 0.8202; 0.0676 0.6578 0.5702; 0.1830 0.6594 0.3214; 0.0632 0.6622 0.0665; 0.1197 0.3948 0.8764; 0.1352 0.3945 0.6270; 0.1181 0.3960 0.3770; 0.1340 0.4058 0.1275; 0.1796 0.1559 0.8280; 0.0674 0.1610 0.5675; 0.1857 0.1618 0.3198; 0.0718 0.1767 0.0781"}}, "notes_on_the_results": {"doubts": ["In every method the tetragonal cell has distorted with the cell's own period, and only 42 to 61% of the Hf and Zr that could have eight bonds keep them. That can halve its permittivity."]}, "run_times": ["one phase's search with PET-MAD, and its r²SCAN+rVV10 relaxations in our DFT code, 6 runs (95 atoms): 1,049 to 3,205 s each on 8 vCPUs (AMD EPYC).", "r²SCAN+rVV10 relaxations and responses to fields and strains, for 3 phases, in our DFT code (95 atoms): 4,439 s on 16 vCPUs (AMD EPYC).", "the phases relaxed again in r²SCAN, in our DFT code, with steps from PET-MAD (95 atoms): 397 s on 8 vCPUs (AMD EPYC).", "r²SCAN relaxations and responses to fields and strains, for 3 phases, in our DFT code (95 atoms): 2,012 s on 16 vCPUs (Intel Xeon).", "the phases relaxed again in PBEsol, in our DFT code, with steps from PET-MAD (95 atoms): 199 s on 8 vCPUs (AMD EPYC).", "PBEsol relaxations and responses to fields and strains, for 3 phases, in our DFT code (95 atoms): 2,129 s on 16 vCPUs (AMD EPYC).", "the phases relaxed again in LDA, in our DFT code, with steps from PET-MAD (95 atoms): 279 s on 8 vCPUs (AMD EPYC).", "LDA relaxations and responses to fields and strains, for 3 phases, in our DFT code (95 atoms): 1,866 s on 16 vCPUs (Intel Xeon).", "HSE06 relaxations and responses to fields and strains, for 3 phases, in our DFT code (95 atoms): 489 s on one H200."]}